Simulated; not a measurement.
{"formula": "Sr2PdPt3Ga4", "space_group": "P-4m2", "property": "orbital make-up of the electronic states", "method": {"name": "r²SCAN, with Löwdin's projections of the states", "program": "our DFT code", "known_error": "In our tests on 61 crystals, our DFT code and VASP agreed within 0.05 eV on a centre and 1 point on a share nine times in ten, but another choice of orbitals often changes a share by 10 to 60% of itself, and typically moves a centre by 0.1 eV, or by 0.3 for an early metal's d and 0.7 for a metal's p."}, "notes": ["Our DFT code projects the states on free atoms' orbitals, made orthogonal by Löwdin's method, and our own script averages over energy, so counts and shares are approximate.", "A shell's centre is the mean energy of the middle 80% of its filled states, over all its element's atoms, and its marks are the means around their 10% and 90% points. Its count includes its share of the bonds, so a formally empty shell has one too.", "Energies are from the Fermi level, and states are counted down to −12 eV, or −17 for Ga 4s and Ga 4p. A shell may have gaps between its marks, so its centre is a mean and needn't be a level. Weight in a distant band can pull a mark far out, and the centre too.", "Densities of states are of both spins, and are converged to about 5%, except beside narrow peaks and in dips. Those at the Fermi level are averaged over about 0.1 eV, so beside a steep edge they take in its tail.", "The rest of the states lies in shells that aren't named, such as most elements' outer s, or in no orbital, as between the atoms. Most metals' empty p shells aren't projected on, so their neighbours' counts and shares take in part of that weight.", "The empty d shell of Sr is projected on for the shares, and not for the counts.", "The d shell of Sr is wide enough to take in part of the neighbours' states, so its weight at the Fermi level can be too high.", "These states are calculated without spin–orbit coupling, which would split Pt 5d."], "structure": {"cell": {"a": 4.427, "c": 10.097}, "sites": [["Sr", "2g", 0, 0.5, 0.2472], ["Pd", "1a", 0, 0, 0], ["Pt", "1b", 0.5, 0.5, 0], ["Pt", "2g", 0, 0.5, 0.6283], ["Ga", "1c", 0.5, 0.5, 0.5], ["Ga", "1d", 0, 0, 0.5], ["Ga", "2g", 0, 0.5, 0.8779]], "relaxed_in": "r²SCAN", "starting_structure": "a calculated one from the Alexandria database"}, "values": {"filled_shells": {"Pd 4d": {"electrons_per_atom": 9.4, "centre_eV": -3.36, "lower_mark_eV": -4.9, "upper_mark_eV": -2.2}, "Pt 5d": {"electrons_per_atom": 9.1, "centre_eV": -3.54, "lower_mark_eV": -5.0, "upper_mark_eV": -2.3}, "Ga 4s": {"electrons_per_atom": 1.3, "centre_eV": -6.66, "lower_mark_eV": -8.8, "upper_mark_eV": -1.5}, "Ga 4p": {"electrons_per_atom": 2.2, "centre_eV": -3.23, "lower_mark_eV": -6.3, "upper_mark_eV": -0.4}}, "states_at_the_fermi_level_per_eV_per_atom": 0.46, "mean_states_per_eV_per_atom_in_ranges_from_the_fermi_level": {"−1.5 to 0 eV": 0.36, "−0.3 to 0 eV": 0.46, "0 to 0.3 eV": 0.5, "0 to 1.5 eV": 0.43}, "shares_at_the_fermi_level_percent": {"Ga 4p": 42, "Pt 5d": 19, "Sr 4d": 17, "Ga 4s": 6, "Pd 4d": 6, "the rest": 10}, "states_at_the_fermi_level_per_eV_per_atom_of_its_element": {"Sr 4d": 0.39, "Pd 4d": 0.29, "Pt 5d": 0.3, "Ga 4s": 0.073, "Ga 4p": 0.48}}, "ground_state": {"method": "r²SCAN", "program": "our DFT code", "energy_above_hull_meV_per_atom": 0, "magnetic_order": "none"}, "notes_on_the_results": {"notes": ["Within 1.5 eV of the Fermi level the density of states, per eV and atom and averaged over about 0.1 eV, is highest (0.50) at +0.20 eV. Within 1.5 eV of the Fermi level it is lowest (0.25) at −1.25 eV."]}, "run_times": {"this_property": ["Our DFT code, r²SCAN single point with density of states, 2 runs (10 atoms, 256 k-points, 1,575-point k-mesh for the density of states): 31 to 37 s each on 16 vCPUs (AMD EPYC).", "Of these, the runs added for the analysis of the shells (methods run: r²SCAN) used 8.3 vCPU-minutes.", "Of these, the runs added for the analysis of the Fermi level (methods run: r²SCAN) used 9.9 vCPU-minutes.", "A calculation may also rest on runs that weren't added for it."]}}